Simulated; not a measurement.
{"formula": "Mo3S3Br", "space_group": "R-3", "property": "optical response and colour of a metal", "method": {"name": "r²SCAN", "program": "dft", "known_error": "In our tests on 21 metals, its reflectance near 633 nm missed the measured one by 4 percentage points in the median, but by 19 to 28 in copper, TiN and AuAl₂, and in an earlier test by 38 in VN."}, "notes": ["The spectrum is that of independent particles, without local fields or spin–orbit coupling. The free electrons' damping isn't calculated, but taken as 0.1 eV. The transitions between bands are smeared by 0.1 eV, and their lifetimes, which would smooth peaks and dips, are left out.", "A reflectance is a flat surface's at normal incidence, and the colour is that of its mirror reflection in daylight. They and ε are means over polarisations. The film is free-standing and has that mean ε, and the sunlight is AM1.5G. The sphere is far smaller than the wavelength, and a value for a range is a mean over photon energy.", "The lowest plasmon is taken as the first energy at which ε₁ rises through zero with an ε₂ under 2, or under 5 if that zero is sharp. The strongest peak of energy loss can lie far higher. Over 8 eV ε₁ often grazes zero, so the plasmon can be many eV wide, and another zero could have counted. Its energy hasn't been tested against measurement."], "structure": {"cell": {"a": 9.606, "c": 10.452}, "sites": [["Mo", "18f", 0.0127, 0.1689, 0.3942], ["S", "18f", 0.0271, 0.3892, 0.2574], ["Br", "6c", 0, 0, 0.1901]], "relaxed_in": "r²SCAN", "starting_structure": "a measured one from the Crystallography Open Database"}, "values": {"unscreened_plasma_energy_of_free_electrons_eV": 1.54, "least_unscreened_plasma_energy_over_polarisations_eV": 1.44, "polarisation_of_plasmon_and_onset": "none, as they are those of the mean ε", "lowest_plasmon_eV": 22.59, "interband_onset_eV": null, "reflectance_percent": {"450 nm": 41, "550 nm": 39, "633 nm": 42, "650 nm": 42}, "permittivity_at_633_nm": {"ε1": 15, "ε2": 12}, "interband_ε2": {"0.5 eV": 25, "0.75 eV": 6.2, "1 eV": 2.1, "1.25 eV": 2.5, "1.5 eV": 4.3, "2 eV": 12, "3 eV": 14, "5 eV": 8.5}, "colour_CIELAB": {"L*": 69, "a*": 2, "b*": -2, "C*": 3}, "sunlight_absorbed_by_an_opaque_piece_percent": 62, "daylight_through_a_10_nm_film_percent": 34, "width_of_hyperbolic_range_eV": 0.0, "absorption_of_a_small_sphere_in_water_um2_per_um3": {"400 to 700 nm": 8.5, "700 to 1350 nm": 2.2}, "mean_interband_ε2_from_800_to_2500_nm": 6.0}, "ground_state": {"method": "r²SCAN", "program": "dft", "energy_above_hull_meV_per_atom": 11, "magnetic_order": "none"}, "notes_on_the_results": {"notes": ["The free electrons' plasma energy is 1.54 eV (1.6 across c and 1.4 along c). The mean ε₁ first rises through zero at 0.81 eV, but with an ε₂ of 4.8 that is too damped to count as a plasmon. With such a loss a zero counts only if its width is under a fifth of its energy, and this one's width is 0.23 eV, which depends on the assumed damping. The lowest zero that is sharp, or has little loss, is the plasmon at 22.59 eV.", "Up to 8 eV, the mean ε₂ of the transitions between bands has local peaks of 15 at 3.1 eV and 9.2 at 6.2 eV. It is already over 1 at 0.3 eV, the lowest energy that is looked at, so no onset is given. A clear window, in which it stays under 1 just above the plasmon, is looked for only where the plasmon lies under 5 eV.", "Between 0.5 and 5 eV, a small sphere of it in water absorbs with its most prominent peak at 0.76 eV, where its cross-section for each volume is 10 μm² per μm³ and ε is −3.7 + 7.8i for the polarisation that absorbs most. By 5 eV that cross-section has risen further, to 47. The sphere's plasmon needs ε₁ near −3.5 and a small ε₂.", "From 3.65 eV to 3.97 eV, ε₁ is negative for one polarisation and positive for another, and that is the widest of several such stretches. But to count as hyperbolic it has to be larger in size than ε₂ in both, and no such range is 0.05 eV wide. Within that stretch it comes nearest at 3.80 eV, where ε is −0.86 + 11i across c and 3.6 + 10i along c."]}, "run_times": {"this_property": ["r²SCAN single point with independent-particle optics (14 atoms, 250 k-points, 110 empty bands): 79 min on 4 vCPUs (Intel Xeon 6975P-C)."]}}